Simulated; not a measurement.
{"formula": "NaCaB5O9", "space_group": "P2_1/c", "property": "electric field gradients and quadrupole couplings", "method": {"name": "r²SCAN", "program": "dft", "known_error": "In our tests on 74 crystals, 83 quadrupole couplings of various elements lay typically 10% from the measured ones, and within 25% four times in five, though small ones can be far off."}, "notes": ["The gradients are for atoms at rest. Vzz is the tensor's principal value of largest size. A coupling is the size of eQVzz/h, for the isotope's tabulated quadrupole moment Q (Stone, IAEA, INDC(NDS)-0833, 2021). A site's number counts its element's sites in the structure's order.", "The remaining notes are on the crystal's structure and ground state.", "The gap in r²SCAN is typically 20 to 30% too narrow, by our tests."], "caution": "Some of these results are doubtful; see the notes after them.", "structure": {"cell": {"a": 6.429, "b": 13.825, "c": 7.821, "beta": 108.91}, "sites": [["Na", "4e", 0.0268, 0.0891, 0.3428], ["Ca", "4e", 0.3997, 0.7378, 0.4292], ["B", "4e", 0.0695, 0.1411, 0.8781], ["B", "4e", 0.0928, 0.2457, 0.6277], ["B", "4e", 0.2725, 0.546, 0.7303], ["B", "4e", 0.3532, 0.1097, 0.7392], ["B", "4e", 0.4151, 0.5622, 0.1691], ["O", "4e", 0.0172, 0.7208, 0.7561], ["O", "4e", 0.0252, 0.1694, 0.0418], ["O", "4e", 0.054, 0.5534, 0.6911], ["O", "4e", 0.2558, 0.1886, 0.602], ["O", "4e", 0.2768, 0.0155, 0.659], ["O", "4e", 0.3027, 0.1291, 0.9029], ["O", "4e", 0.3429, 0.654, 0.1482], ["O", "4e", 0.3621, 0.0426, 0.2952], ["O", "4e", 0.4055, 0.6222, 0.7185]], "relaxed_in": "r²SCAN", "starting_structure": "a calculated one from the Open Quantum Materials Database"}, "values": {"sites": {"Na": {"Vzz_1e21_V_per_m2": 1.01, "asymmetry": 0.19, "isotope": "23Na", "quadrupole_coupling_size_MHz": 2.53, "highest_NQR_line_MHz": 1.27}, "Ca": {"Vzz_1e21_V_per_m2": 3.47, "asymmetry": 0.22, "isotope": "43Ca", "quadrupole_coupling_size_MHz": 3.42, "highest_NQR_line_MHz": 0.729}, "B1": {"Vzz_1e21_V_per_m2": 0.42, "asymmetry": 0.64, "Vzz_axis": "towards a neighbouring O", "isotope": "11B", "quadrupole_coupling_size_MHz": 0.411, "highest_NQR_line_MHz": 0.219}, "B2": {"Vzz_1e21_V_per_m2": 2.57, "asymmetry": 0.19, "Vzz_axis": "at 89° to its shortest bond (to O)", "isotope": "11B", "quadrupole_coupling_size_MHz": 2.52, "highest_NQR_line_MHz": 1.27}, "B3": {"Vzz_1e21_V_per_m2": 2.53, "asymmetry": 0.33, "Vzz_axis": "at 88° to its shortest bond (to O)", "isotope": "11B", "quadrupole_coupling_size_MHz": 2.48, "highest_NQR_line_MHz": 1.26}, "B4": {"Vzz_1e21_V_per_m2": -0.64, "asymmetry": 0.52, "Vzz_axis": "at 20° to its shortest bond (to O)", "isotope": "11B", "quadrupole_coupling_size_MHz": 0.632, "highest_NQR_line_MHz": 0.33}, "B5": {"Vzz_1e21_V_per_m2": 2.64, "asymmetry": 0.46, "Vzz_axis": "at 89° to its shortest bond (to O)", "isotope": "11B", "quadrupole_coupling_size_MHz": 2.59, "highest_NQR_line_MHz": 1.34}, "O1": {"Vzz_1e21_V_per_m2": 6.95, "asymmetry": 0.43, "isotope": "17O", "quadrupole_coupling_size_MHz": 4.3, "highest_NQR_line_MHz": 1.25}, "O2": {"Vzz_1e21_V_per_m2": 7.9, "asymmetry": 0.24, "isotope": "17O", "quadrupole_coupling_size_MHz": 4.89, "highest_NQR_line_MHz": 1.45}, "O3": {"Vzz_1e21_V_per_m2": 8.59, "asymmetry": 0.1, "isotope": "17O", "quadrupole_coupling_size_MHz": 5.32, "highest_NQR_line_MHz": 1.59}, "O4": {"Vzz_1e21_V_per_m2": 7.49, "asymmetry": 0.18, "isotope": "17O", "quadrupole_coupling_size_MHz": 4.64, "highest_NQR_line_MHz": 1.38}, "O5": {"Vzz_1e21_V_per_m2": 8.93, "asymmetry": 0.53, "isotope": "17O", "quadrupole_coupling_size_MHz": 5.53, "highest_NQR_line_MHz": 1.58}, "O6": {"Vzz_1e21_V_per_m2": -8.42, "asymmetry": 0.96, "isotope": "17O", "quadrupole_coupling_size_MHz": 5.21, "highest_NQR_line_MHz": 1.39}, "O7": {"Vzz_1e21_V_per_m2": -6.47, "asymmetry": 0.34, "isotope": "17O", "quadrupole_coupling_size_MHz": 4.01, "highest_NQR_line_MHz": 1.18}, "O8": {"Vzz_1e21_V_per_m2": 7.86, "asymmetry": 0.52, "isotope": "17O", "quadrupole_coupling_size_MHz": 4.86, "highest_NQR_line_MHz": 1.39}, "O9": {"Vzz_1e21_V_per_m2": 7.51, "asymmetry": 0.15, "isotope": "17O", "quadrupole_coupling_size_MHz": 4.65, "highest_NQR_line_MHz": 1.39}}}, "ground_state": {"method": "r²SCAN", "program": "dft", "energy_above_hull_meV_per_atom": 2, "magnetic_order": "none"}, "notes_on_the_results": {"notes": ["By Löwdin's projections, B2's p orbital along the axis of Vzz holds 0.54 electrons, and the two across it 0.63 each on average; B3's p orbital along the axis of Vzz holds 0.52 electrons, and the two across it 0.62 each on average; B5's p orbital along the axis of Vzz holds 0.53 electrons, and the two across it 0.63 each on average. These counts move charge from anions to cations, so they compare only between sites with like neighbours, and to about 0.03 electron. In our tests an imbalance of under 0.2 electron followed the gradient poorly.", "Where the asymmetry is near 1, Vzz's sign and axis say little."]}, "run_times": {"this_property": ["r²SCAN single point with electric field gradients (64 atoms, 60 k-points): 27 s on 16 vCPUs (AMD EPYC).", "r²SCAN single point (64 atoms, 60 k-points): 44 s on 16 vCPUs (AMD EPYC).", "Together these used 19 vCPU-minutes."]}}